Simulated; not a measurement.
{"formula": "AuGaO2", "space_group": "R-3m", "property": "electronic permittivity and Born charges", "method": {"name": "HSE06 perturbation theory, with the ions held, on the structure from r²SCAN", "program": "dft", "known_error": "In our tests of HSE06 on 19 crystals without moments, the electronic permittivity was typically 2% from the measured one, and at worst 35% too low."}, "notes": ["The indices and the reflectance, at normal incidence, hold well below the gap and above the vibrations, and the polarisability is by Clausius and Mossotti's relation. A single permittivity is a mean over directions, and the single index and the reflectance follow from the mean electronic permittivity. The principal indices are listed lowest first, and the birefringence is their spread.", "Tensors have x along a and y in the plane of a and b, and a Born tensor is that of the atom at its site's listed position, with a row for each direction of the field.", "The structure's stability wasn't tested in HSE06.", "The values leave out spin–orbit coupling."], "caution": "Some of these results are doubtful; see the notes after them.", "structure": {"cell": {"a": 3.003, "c": 18.48}, "sites": [["Au", "3a", 0, 0, 0], ["Ga", "3b", 0, 0, 0.5], ["O", "6c", 0, 0, 0.1132]], "relaxed_in": "r²SCAN", "starting_structure": "a calculated one from the Open Quantum Materials Database"}, "values": {"electronic_permittivity": 6.68, "refractive_index": 2.58, "principal_refractive_indices": [2.281, 2.724, 2.724], "birefringence": 0.442, "reflectance_below_the_gap": 0.195, "electronic_polarisability_Å3_per_formula_unit": 7.52, "electronic_permittivity_tensor": [[7.42, 0, 0], [0, 7.42, 0], [0, 0, 5.2]], "born_charges_e": [{"site": "Au", "mean": 1.2, "tensor": [[0.72, 0, 0], [0, 0.72, 0], [0, 0, 2.16]]}, {"site": "Ga", "mean": 3.38, "tensor": [[3.48, 0, 0], [0, 3.48, 0], [0, 0, 3.18]]}, {"site": "O", "mean": -2.29, "tensor": [[-2.1, 0, 0], [0, -2.1, 0], [0, 0, -2.67]]}]}, "ground_state": {"method": "r²SCAN", "program": "dft", "energy_above_hull_meV_per_atom": 3, "magnetic_order": "none"}, "notes_on_the_results": {"notes": ["Where the gap without exact exchange is narrow or closed, as it is here, HSE06's electronic permittivity can be far off.", "The remaining notes are on the crystal's structure and ground state.", "In r²SCAN, a gap as narrow as this crystal's is often half the real one, or less."]}, "run_times": {"this_property": ["HSE06 single point (4 atoms, 100 k-points): 5 s on 16 vCPUs (AMD EPYC).", "HSE06 DFPT permittivity and Born charges with their ground state (4 atoms, 100 k-points, further k-points of its own for the field's response): 39 s on 16 vCPUs (AMD EPYC).", "Together these used 12 vCPU-minutes."]}}